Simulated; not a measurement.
{"formula": "BAsO3", "space_group": "P-1", "property": "relaxed structure and formation energy", "method": {"name": "r²SCAN+rVV10", "program": "dft", "known_error": "On crystals of molecules or chains in our tests, it missed measured formation enthalpies by 0.07 eV per atom and volumes by 3% on average. Its competing phases and elements may have used any of our builds. Put on one zero, their energies agreed within 0.13 meV per atom in nine of ten, but about one magnetic run in fifty ended in another state."}, "notes": ["DFT took every step of the relaxation. No distortion of lower symmetry was looked for, except any that an order of spins or orbitals brings, so the crystal may be unstable against one.", "The hull is built from a list of measured and predicted phases of these elements, in the same method. Most of those were relaxed by a learned potential and then loosely by DFT, which in a few left the potential's cell as it was.", "A label such as O1 counts that element's sites, in the structure's order.", "The gap in r²SCAN+rVV10 is typically 20 to 30% too narrow, by our tests."], "caution": "Some of these results are doubtful; see the notes after them.", "values": {"formation_energy_eV_per_atom": -1.881, "energy_above_hull_meV_per_atom": 59, "cohesive_energy_eV_per_atom": 5.46, "band_gap_eV": 4.61, "gap_is_direct": false, "least_direct_gap_eV": 4.83, "density_g_per_cm3": 3.6, "volume_Å3_per_atom": 12.35, "magnetic_order": "none", "dimensions_of_bonding": 1, "is_polar": false, "nearest_neighbours_Å": {"B–O": 1.37, "As–O": 1.79}, "neighbours": {"B": "3 O (1 at 1.37 and 2 at 1.38 Å)", "As": "3 O (1 at 1.79 and 2 at 1.81 Å) [AsO₃ trigonal pyramid]", "O1": "1 B at 1.38 Å and 1 As at 1.79 Å (B–O–As 127°)", "O2": "1 B at 1.38 Å and 1 As at 1.81 Å (B–O–As 121°)", "O3": "1 B at 1.37 Å and 1 As at 1.81 Å (B–O–As 121°)"}, "lowest_mixture_of_other_formulas": [{"formula": "As2O3", "space_group": "P2_1/c", "share_of_atoms": 0.5, "formation_energy_eV_per_atom": -1.299, "structure_is_from": "the Materials Project"}, {"formula": "B2O3", "space_group": "Cmc2_1", "share_of_atoms": 0.5, "formation_energy_eV_per_atom": -2.582, "structure_is_from": "the Materials Project"}], "energy_above_that_mixture_meV_per_atom": 59}, "structure": {"cell": {"a": 4.592, "b": 4.781, "c": 5.868, "alpha": 82.52, "beta": 75.18, "gamma": 87.81}, "sites": [["B", "2i", 0.2062, 0.0171, 0.2176], ["As", "2i", 0.2925, 0.3212, 0.7677], ["O", "2i", 0.0134, 0.7991, 0.3297], ["O", "2i", 0.1164, 0.2457, 0.0822], ["O", "2i", 0.497, 0.0069, 0.2392]], "relaxed_in": "r²SCAN+rVV10", "before_relaxation": {"source": "a calculated one from the Alexandria database", "space_group": "P-1", "cell": {"a": 4.701, "b": 5.073, "c": 6.372, "alpha": 82.05, "beta": 75.32, "gamma": 86.1}, "sites": [["B", "2i", 0.2098, 0.0197, 0.2014], ["As", "2i", 0.2815, 0.3005, 0.7783], ["O", "2i", 0.0238, 0.816, 0.3073], ["O", "2i", 0.1176, 0.237, 0.0734], ["O", "2i", 0.494, 0.0114, 0.2273]]}}, "notes_on_the_results": {"notes": ["Through its 3 O, B shares corners with 3 As. Through its 3 O, As shares corners with 3 B.", "The strongest bonds, judged by their lengths, form chains, and the shortest contact between those is O–O at 2.78 Å.", "Started from a learned potential's guess instead, DFT relaxes the crystal into another form, which isn't clearly lower.", "The formation energy is relative to α-rhombohedral B, grey As and O₂ molecules.", "Another structure of this formula, one from OQMD in space group P2_1/c, whose strongest bonds, judged by their lengths, form layers, lies 15 meV per atom below the crystal. That structure has a formation energy of −1.896 eV per atom and 12.5 Å³ per atom, and is listed with 20 atoms in its primitive cell. On its own mesh of k-points, that structure's gap is 4.7 eV in r²SCAN+rVV10.", "No moments survive from a start with parallel spins.", "The band gap is indirect, from a point near k = (−0.02, 0.43, 0.21) to a point near k = (0.42, 0.05, 0.3). The least direct gap lies at a point near k = (0.42, −0.02, 0.35). Here k is in the reciprocal axes of the conventional cell."]}, "run_times": {"relaxation_and_ground_state": ["The learned potential PET-MAD, first guess at the structure, which DFT may not use (10 atoms): 22 s on 4 vCPUs (AMD EPYC).", "r²SCAN+rVV10 single point (10 atoms, 72 k-points, spin-polarised): 19 s on 4 vCPUs (AMD EPYC).", "r²SCAN+rVV10 single point (10 atoms, 72 k-points, spin-polarised): 7 s on 16 vCPUs (AMD EPYC).", "r²SCAN+rVV10 relaxation, 6 runs (10 atoms): from 8 s (48 k-points, 6 steps) to 11 s (280 k-points, 2 steps) on 16 vCPUs (AMD EPYC), summing to 58 s.", "r²SCAN+rVV10 single point with band energies (10 atoms, 75 k-points, bands at 276 k-points): 6 s on 16 vCPUs (AMD EPYC).", "r²SCAN+rVV10 single point with band energies, 2 runs (10 atoms, 75 k-points): 9 s (bands at 68 k-points) and 9 s (bands at 15 k-points) on 4 vCPUs (AMD EPYC).", "Together these used 23 vCPU-minutes."]}}